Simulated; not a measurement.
{"molecule": "PHF", "what": "The cross section and rate for the ionisation of fluorohydridophosphorus by electrons, with its polarisability, in the gas", "formula": "HFP", "about": "Each species is calculated as one molecule in vacuum, in its lowest form found. Molecules are chosen to fill series, and some have never been made.", "series": ["The ions of MHF, in the gas", "The ions of PFX, in the gas", "The ions of PHX, in the gas", "The ions of PHₙF, in the gas", "The ions of PH₂₋ₙFₙ, in the gas", "The ions of PHFₙ, in the gas"], "method": {"structure": "The lowest form found of the neutral, a doublet, from starts that the learned potential OrbMol-v2 proposed. It was relaxed in ωB97X-D3(BJ), in PySCF.", "cross_section": "The binary-encounter-Bethe (BEB) model of Kim and Rudd (Phys. Rev. A 50, 3954), a formula with no fitted constant, on the binding and kinetic energies of Hartree–Fock orbitals from PySCF 2.15.1. Those are in def2-TZVP. The level with the largest share (96%) of the orbital that ωB97X-D3(BJ)'s ion lacks is moved to ωB97M-V's vertical ionisation energy, as is any that lies above that, and the others keep Hartree–Fock's energies, which are often too deep. The rates depend strongly on those levels, so they're rougher than the peak. It's the total over all the ions that a collision gives, but leaves out excitation followed by autoionisation. Orbitals of like energies are listed together. Atoms beyond Ne have that basis uncontracted, and SBKJC core potentials, after Huo and Kim (Chem. Phys. Lett. 319, 576). Ionisation from those cores is left out.", "on_G₀W₀'s_levels": "The same sum, on ωB97X-D3(BJ)'s orbitals in that basis, with their binding energies from PySCF's G₀W₀ (density-fitted, by analytic continuation), and with no level moved. Each estimates a band of the photoelectron spectrum, without spin–orbit coupling, though beyond about 20 eV a real band often breaks up into satellites. Levels that DFT puts deeper than 40 eV only keep DFT's energies, and are marked so. A level's make-up is Löwdin's, in the free atoms' orbitals. Each spin has levels of its own, which only roughly stand for the ion's multiplets.", "dipole_and_polarisability": "ωB97M-V without its VV10 term, in PySCF, with all electrons in x2c-TZVPPall and diffuse functions. The polarisability is the electronic part alone, from the dipole in small static fields."}, "checks_against_measurements": ["On 13 measured peak cross sections of main-group molecules (etchants, CO2 and halides of Si, Ga, Ge and Sn), BEB on Hartree–Fock's levels is off by a mean of 1.54 Å² (20.6%), and it misses the limits that were set beforehand (20% in values, 50% in their differences, and 85% of those with the right sign). Its mean signed error is -9.8%, and its largest is 3.71 Å². Its differences between related molecules are 38% off, and 10 of the 11 that are clearly not zero have the right sign. On those 13, BEB on G₀W₀'s levels is off by 22.7%, and misses the limits too. On 7 more (alcohols, oxides of nitrogen and C2H2), which are too few to judge, the two are off by 12.5% and 20.6%, or 16.1% and 19.5% with a rough value for SiMe4.", "The rates, and the cross sections away from the peak, aren't checked.", "On 240 measured photoelectron bands up to 20 eV, of 50 small closed-shell molecules with no metal (matched in order), G₀W₀ is off by a mean of 0.24 eV (1.6%) and at most 1.0 eV, which passes the limit of 3% that was set beforehand. On 58 measured first bands of closed shells, many with heavy atoms, G₀W₀ is off by a mean of 0.15 eV (1.3%) and at most 0.5 eV, which passes the limit of 3% that was set beforehand. Radicals' aren't checked.", "On 16 measured polarisabilities (of hydrides, halides, three metallocenes and OsO4), ωB97M-V is off by a mean of 0.31 Å³ (3.6%), which passes the limit of 6% that was set beforehand, as do its trends. It had no case like this one, so this counts as unchecked."], "vertical_ionisation_energy_eV": {"ωB97M-V": 9.35, "PBE0-D3(BJ)": 9.66, "r²SCAN-D4": 9.72, "B2GP-PLYP-D3(BJ)": 9.49, "CCSD(T)": 9.46}, "Hartree–Fock_orbitals_[binding_eV,kinetic_eV,electrons]": [[10.2, 23.2, 1, "moved to the ionisation energy"], [11.6, 22.7, 1], [12.2, 24.6, 1], [17.1, 48.2, 1], [17.8, 59.4, 1], [17.9, 79.0, 1], [19.0, 70.8, 2], [19.1, 78.9, 1], [22.5, 47.5, 1], [23.8, 37.1, 1], [43.8, 101.0, 2], [715.8, 1013.4, 2]], "BEB_cross_section_Å²": {"10 eV": 0.0599, "12 eV": 0.275, "15 eV": 0.826, "20 eV": 1.65, "30 eV": 3.05, "50 eV": 4.22, "70 eV": 4.51, "100 eV": 4.45, "200 eV": 3.62, "500 eV": 2.18, "1000 eV": 1.34}, "its_peak": {"eV": 78, "Å²": 4.53}, "BEB_rate_coefficient_for_Maxwellian_electrons_m³_per_s": {"kT = 2 eV": {"value": 1.5e-16, "with_the_methods'_highest_and_lowest_ionisation_energies": [1.2e-16, 1.5e-16]}, "kT = 3 eV": {"value": 1.1e-15, "with_the_methods'_highest_and_lowest_ionisation_energies": [9.6e-16, 1.1e-15]}, "kT = 5 eV": {"value": 6.4e-15, "with_the_methods'_highest_and_lowest_ionisation_energies": [6e-15, 6.4e-15]}, "kT = 10 eV": {"value": 3.2e-14, "with_the_methods'_highest_and_lowest_ionisation_energies": [3e-14, 3.2e-14]}}, "on_G₀W₀'s_levels": {"G₀W₀_levels_[binding_eV,kinetic_eV,electrons,make-up]": [[9.5, 25.9, 1, "88% P 3p"], [11.4, 28.1, 1, "47% P 3p, 21% P 3s"], [11.9, 29.9, 1, "45% P 3p, 20% H 1s"], [16.1, 67.9, 2, "73% F 2p"], [16.1, 77.6, 1, "92% F 2p"], [16.8, 76.9, 1, "89% F 2p"], [17.1, 59.7, 2, "63% F 2p"], [20.7, 40.3, 1, "42% P 3s, 36% F 2p"], [21.4, 35.0, 1, "50% P 3s, 28% F 2p"], [37.8, 100.7, 2, "85% F 2s"], [674.2, 1012.9, 2, "100% F 1s", "DFT's"]], "BEB_cross_section_Å²": {"10 eV": 0.0381, "12 eV": 0.24, "15 eV": 0.76, "20 eV": 1.69, "30 eV": 3.22, "50 eV": 4.5, "70 eV": 4.82, "100 eV": 4.77, "200 eV": 3.89, "500 eV": 2.35, "1000 eV": 1.44}, "its_peak": {"eV": 79, "Å²": 4.85}, "BEB_rate_coefficient_for_Maxwellian_electrons_m³_per_s": {"kT = 2 eV": 1.3e-16, "kT = 3 eV": 1e-15, "kT = 5 eV": 6.4e-15, "kT = 10 eV": 3.3e-14}, "agreement": "Its first level, at 9.54 eV, is 2% above ωB97M-V's vertical ionisation energy. Its peak is 7% above that on Hartree–Fock's levels, and its rate at kT = 3 eV is 5% below theirs."}, "in_ωB97M-V": {"dipole_moment_D": 1.09, "mean_polarisability_Å³": 4.19}, "atoms_in_ωB97X-D3(BJ)_Å": "P 0.000 0.000 0.000; H -0.368 -0.255 1.355; F 1.320 -0.913 0.006", "run_times": ["ωB97X-D3(BJ) relaxations of a neutral species, with its vibrations, and its single points in four functionals and with spin–orbit coupling, and its ions at that structure, its Hartree–Fock orbitals and its dipole in small fields, in PySCF (3 atoms): 62 s on 4 vCPUs (AMD EPYC).", "ωB97X-D3(BJ) single points of a neutral and its cation, with the neutral's Hartree–Fock orbitals and G0W0 levels, in PySCF (3 atoms): 15 s on 4 vCPUs (AMD EPYC)."]}